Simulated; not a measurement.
{"formula": "BaAgSeF", "space_group": "P4/nmm", "property": "point defect", "of": {"defect": "Br on Se's site"}, "method": {"name": "HSE06 supercell at one k-point, with the atoms held where r²SCAN left them after a search in PBEsol, and corrected for its size", "program": "VASP 6.6.1, with our DFT code for the band gap and the permittivities, and pydefect 0.10.1 for the correction"}, "notes": ["Charges from +1 to −1 were calculated, in a supercell of 48 atoms whose images lie 9.7 Å apart. There, at one mean-value k-point, away from Γ, VASP relaxed twelve defect structures with PBEsol, and then, with r²SCAN, the best at each charge that the defect held. A relaxation stops, often at its first step in the second functional, once it is predicted to gain under 4 meV more in the first or 8 meV in the second, and that gain is counted. One that runs out of steps may have up to 50 meV left. The size correction (after Kumagai and Oba) uses a static permittivity of 12.7 to 14.8 by axis.", "Only the nearest neighbours are listed, so longer bonds may be left out.", "The remaining notes are on the crystal's structure and ground state.", "r²SCAN puts Cu's and Ag's filled d levels too high, so such a compound's gap is typically 0.6 to 1.1 eV too narrow, and can close."], "caution": "Some of these results are doubtful; see the notes after them.", "structure": {"origin_choice": 2, "cell": {"a": 4.354, "c": 9.489}, "sites": [["Ag", "2a", 0.75, 0.25, 0], ["Ba", "2c", 0.25, 0.25, 0.3411], ["Se", "2c", 0.25, 0.25, 0.8185], ["F", "2b", 0.75, 0.25, 0.5]], "relaxed_in": "r²SCAN", "starting_structure": "a calculated one from the Materials Project"}, "values": {"host_band_gap_eV": 2.27, "stable_charges": null, "transition_levels": [{"charges": "+1/-1", "above_valence_band_eV": null, "below_conduction_band_eV": null}]}, "ground_state": {"method": "r²SCAN", "program": "our DFT code", "energy_above_hull_meV_per_atom": 0, "magnetic_order": "none"}, "notes_on_the_results": {"notes": ["VASP then ran HSE06 on two of the defect's structures and on the perfect cell, with the atoms held. Those are the states that were stable in r²SCAN or might become so, and the hybrid hasn't tested any other charge. The valence-band top is the perfect cell's highest level, moved by r²SCAN's step from its k-point to the true top, and the gap of 2.3 eV is HSE06's by our DFT code.", "As the Fermi level rises through the gap, the defect's charge seems to go from +1 to −1. (+1/−1) isn't settled: at a charge of 0, the search for a trapped electron found only one that has at most a quarter of its orbital on any one atom, and whose depth this method can't give. Whatever that state's energy, the charges +1 and −1 cross 2.12 eV above the valence-band top and 0.15 eV below the conduction-band bottom, so the donor level is at least that deep. The charge of −1 may not be stable at all, since the state at a charge of 0 may lie lower.", "Counting from the valence-band top, the study from r²SCAN's energies, in the same gap, has (+1/−1) unsettled at 2.02 eV.", "At a charge of +1, it has 4 Ag at 3.12 to 3.15 Å, 4 Ba at 3.47 Å and 4 F at 3.73 Å, where Se had 4 Ag at 2.78 Å, 4 Ba at 3.43 Å and 4 F at 3.72 Å. At a charge of −1, it has 4 F at 3.10 Å, 5 Ba at 3.19 to 3.44 Å and 4 Ag at 3.37 to 3.45 Å, where Se had 4 Ag at 2.78 Å and 4 Ba at 3.43 Å, and lies 1.0 Å off the site."], "on_the_method": {"known_error": "Twenty donors' levels were 0.13 eV from measured ones on average, but the eight deeper than 0.1 eV were 0.3 off and the worst 1.2."}}, "run_times": {"this_property": ["Our DFT code, r²SCAN single point (8 atoms, 64 k-points): 11 s on 4 vCPUs (AMD EPYC).", "Our DFT code, HSE06 single point (8 atoms, 64 k-points): 13 s on 16 vCPUs (AMD EPYC).", "Our DFT code, r²SCAN single point with band energies (8 atoms, 147 k-points, bands at 4 k-points): 11 s on 4 vCPUs (AMD EPYC).", "Our DFT code, r²SCAN DFPT Γ-point phonons, permittivity and Born charges with their ground state (8 atoms, 72 k-points, further k-points of its own for the field's response): 31 s on 16 vCPUs (AMD EPYC).", "pydefect, finite-size charge corrections, 16 runs: 2 to 4 s each on 4 vCPUs, summing to 45 s.", "Its runs, timed or not, include those on the perfect crystal, and the semilocal search for the defect's structures."]}}